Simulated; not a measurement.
{"formula": "CaCr4C4", "space_group": "I4/m", "property": "optical response and colour of a metal", "method": {"name": "r²SCAN", "program": "dft", "known_error": "In our tests on 21 metals, its reflectance near 633 nm missed the measured one by 4 percentage points in the median, but by 19 to 28 in copper, TiN and AuAl₂, and in an earlier test by 38 in VN."}, "notes": ["The spectrum is that of independent particles, without local fields or spin–orbit coupling. The free electrons' damping isn't calculated, but taken as 0.1 eV. The transitions between bands are smeared by 0.1 eV, and their lifetimes, which would smooth peaks and dips, are left out.", "A reflectance is a flat surface's at normal incidence, and the colour is that of its mirror reflection in daylight. They and ε are means over polarisations. The film is free-standing and has that mean ε, and the sunlight is AM1.5G. The sphere is far smaller than the wavelength, and a value for a range is a mean over photon energy. The dip is the lowest clear local minimum from 390 to 750 nm, and its place is only rough.", "These are the figures of the magnetic order that is given, and can change much with that order. The plasma energy and colour can be far off if the moments are false.", "The lowest plasmon is taken as the first energy at which ε₁ rises through zero with an ε₂ under 2, or under 5 if that zero is sharp. The strongest peak of energy loss can lie far higher. Over 8 eV ε₁ often grazes zero, so the plasmon can be many eV wide, and another zero could have counted. Its energy hasn't been tested against measurement.", "The remaining notes are on the crystal's structure and ground state.", "r²SCAN puts the magnetic metals Cr, Fe and Co too low in energy beside many of their compounds, so one that has been made can seem unstable, most of all where that element is among its competing phases.", "r²SCAN can give a metal moments that are too large, or that the real one lacks, and can choose the wrong order."], "structure": {"cell": {"a": 7.666, "c": 3.305}, "sites": [["Ca", "2a", 0, 0, 0], ["Cr", "8h", 0.1767, 0.3647, 0], ["C", "8h", 0.2465, 0.6007, 0]], "relaxed_in": "r²SCAN", "starting_structure": "a calculated one, made by putting other elements into a structure from the Materials Project or the Crystallography Open Database and relaxing it with the learned potential PET-OMat"}, "values": {"unscreened_plasma_energy_of_free_electrons_eV": 2.19, "least_unscreened_plasma_energy_over_polarisations_eV": 2.05, "polarisation_of_plasmon_and_onset": "along c", "lowest_plasmon_eV": 15.68, "interband_onset_eV": null, "reflectance_percent": {"450 nm": 41, "550 nm": 47, "633 nm": 48, "650 nm": 48}, "permittivity_at_633_nm": {"ε1": 4.4, "ε2": 17}, "dip_in_reflectance": {"wavelength_nm": 400, "reflectance_percent": 37}, "interband_ε2": {"0.5 eV": 49, "0.75 eV": 37, "1 eV": 28, "1.25 eV": 24, "1.5 eV": 24, "2 eV": 17, "3 eV": 12, "5 eV": 10}, "colour_CIELAB": {"L*": 74, "a*": 1, "b*": 6, "C*": 7}, "sunlight_absorbed_by_an_opaque_piece_percent": 50, "daylight_through_a_10_nm_film_percent": 30, "width_of_hyperbolic_range_eV": 0.0, "absorption_of_a_small_sphere_in_water_um2_per_um3": {"400 to 700 nm": 15, "700 to 1350 nm": 5.3}, "mean_interband_ε2_from_800_to_2500_nm": 31}, "ground_state": {"method": "r²SCAN", "program": "dft", "energy_above_hull_meV_per_atom": 11, "magnetic_order": "ferromagnetic"}, "notes_on_the_results": {"notes": ["The free electrons' plasma energy is 2.19 eV (2.0 across c and 2.4 along c). The plasmon is given for light polarised along c, where the crystal conducts best. That polarisation's ε₁ first rises through zero at 0.32 eV, but with an ε₂ of 67 that is too damped to count as a plasmon. The lowest zero that is sharp, or has little loss, is the plasmon at 15.68 eV.", "For light polarised along c, the ε₂ of the transitions between bands is already over 1 at 0.3 eV, the lowest energy that is looked at, so no onset is given. A clear window, in which it stays under 1 just above the plasmon, is looked for only where the plasmon lies under 5 eV.", "At 633 nm, depending on the polarisation, it reflects 50% across c and 45% along c, a contrast of 5 points.", "The absorption of a small sphere of it in water has no strong, clear peak between 0.5 and 5 eV, but rises to 44 μm² per μm³ by 5 eV. The sphere's plasmon needs ε₁ near −3.5 and a small ε₂.", "From 4.82 eV to 5.32 eV, ε₁ is negative for one polarisation and positive for another, and that is the widest of several such stretches. But to count as hyperbolic it has to be larger in size than ε₂ in both, and no such range is 0.05 eV wide. Within that stretch it comes nearest at 4.96 eV, where ε is 1.8 + 10i across c and −0.86 + 10i along c."]}, "run_times": {"this_property": ["r²SCAN single point with independent-particle optics (9 atoms, 1,296 k-points, 58 empty bands, spin-polarised): 13 min on 16 vCPUs (AMD EPYC)."]}}